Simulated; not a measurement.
{"formula": "CeHf7O16", "space_group": "P1", "property": "pair of antisites", "of": {"defect": "Ce and Hf on each other's sites", "charge": 0}, "method": {"name": "r²SCAN supercell, relaxed in a fixed cell", "program": "dft", "known_error": "It wasn't checked against measurement; in seven tests a larger cell changed it by up to 0.34 eV, and may change it by more where the two atoms aren't neighbours or leave their sites."}, "notes": ["Two nearby atoms of unlike elements, from among Ce and Hf, were exchanged in a supercell of 96 atoms that repeats every 10.2 Å, and all atoms were relaxed in the fixed cell.", "Only the neutral defect was calculated, though in a crystal with a gap a charged one may cost less.", "An element's sites are numbered in the order in which the structure lists them.", "The values leave out spin–orbit coupling.", "The remaining notes are on the crystal's structure and ground state.", "The gap in r²SCAN is typically 20 to 30% too narrow, by our tests.", "With spin–orbit coupling a gap in r²SCAN is usually too narrow, so it needn't be nearer the real one than the gap without."], "caution": "The crystal's structure or ground state is in some doubt; see the notes after the results.", "structure": {"cell": {"a": 7.175, "b": 7.263, "c": 7.323, "alpha": 60.39, "beta": 60.82, "gamma": 89.68}, "sites": [["Ce", "1a", 0.0023, 0.0022, -0.0019], ["Hf", "1a", 0.0262, 0.5426, 0.9484], ["Hf", "1a", 0.0468, 0.026, 0.4463], ["Hf", "1a", 0.4942, 0.0048, 0.5104], ["Hf", "1a", 0.5095, 0.4938, 0.0093], ["Hf", "1a", 0.522, 0.0413, 0.9453], ["Hf", "1a", 0.5367, 0.5188, 0.4494], ["Hf", "1a", 0.9918, 0.5157, 0.5098], ["O", "1a", 0.0025, 0.3403, 0.8346], ["O", "1a", 0.1247, 0.8931, 0.7357], ["O", "1a", 0.1734, 0.8742, 0.2228], ["O", "1a", 0.1776, 0.3576, 0.1166], ["O", "1a", 0.3072, 0.4824, 0.3537], ["O", "1a", 0.3712, 0.6757, 0.6178], ["O", "1a", 0.4018, 0.1703, 0.697], ["O", "1a", 0.4065, 0.116, 0.2439], ["O", "1a", 0.4896, 0.8112, 0.8515], ["O", "1a", 0.6162, 0.3974, 0.7494], ["O", "1a", 0.6561, 0.8439, 0.1289], ["O", "1a", 0.6726, 0.3887, 0.2016], ["O", "1a", 0.8153, 0.0088, 0.3499], ["O", "1a", 0.8731, 0.1701, 0.6353], ["O", "1a", 0.8761, 0.6771, 0.7083], ["O", "1a", 0.8963, 0.6036, 0.2544]], "relaxed_in": "r²SCAN", "starting_structure": "an ordered model of a disordered alloy, made by putting other elements into a structure from the Materials Project or the Crystallography Open Database and relaxing it with the learned potential PET-OMat"}, "values": {"energy_to_exchange_two_nearby_atoms_eV": -0.07}, "ground_state": {"method": "r²SCAN", "program": "dft", "energy_above_hull_meV_per_atom": 44, "magnetic_order": "none"}, "notes_on_the_results": {"notes": ["The cheapest pair is Ce–Hf4 (5.01 Å), whose exchange takes −0.07 eV. Since that is below zero, the crystal is lower with some atoms exchanged than in this order.", "The mean distance to the atoms that were nearest to each site goes from 2.25 to 2.11 Å with Hf on Ce's site (5 O) and from 2.16 to 2.30 Å with Ce on Hf4's site (7 O, which end at 2.15 to 2.39 Å).", "The crystal's gap in r²SCAN is 2.15 eV, and the swap leaves no level deep in it, and no free electrons or holes.", "A learned potential (PET-OMat) gave DFT its first guesses, and found no other low minimum by pushing the atoms around this pair, leaving aside any in which it goes back. Also relaxed: Ce–Hf4 (5.23 Å), 0.02 eV higher; another Ce–Hf4 (5.23 Å), 0.02 eV higher; Ce–Hf4 (5.07 Å), 0.03 eV higher; another Ce–Hf4 (5.07 Å), 0.03 eV higher; Ce–Hf1 (3.75 Å), 0.11 eV higher; Ce–Hf5 (3.64 Å), 0.11 eV higher; Ce–Hf6 (3.51 Å), 0.12 eV higher; Ce–Hf7 (3.71 Å), 0.12 eV higher; Ce–Hf2 (3.53 Å), 0.13 eV higher; Ce–Hf3 (3.75 Å), 0.14 eV higher; Ce–Hf7 (3.63 Å), 0.14 eV higher; Ce–Hf2 (3.81 Å), 0.16 eV higher; and 4 more.", "The remaining notes are on the crystal's structure and ground state.", "The ground state's band edges weren't searched for again with spin–orbit coupling, so its gap with that may be too wide."]}, "run_times": {"this_property": ["The learned potential PET-OMat, relaxations of a supercell with an antisite pair (96 atoms, 17 defect positions): 90 s on 16 vCPUs (AMD EPYC).", "r²SCAN relaxation in a fixed cell, 16 runs (96 atoms, 8 k-points): from 5.5 min (4 steps) to 10 min (5 steps) on 16 vCPUs (AMD EPYC), summing to 1.9 h.", "r²SCAN single point, 41 runs: from 41 s (24 atoms, 108 k-points) to 9.1 min (96 atoms, 8 k-points, spin-polarised) on 16 vCPUs (AMD EPYC), summing to 4.3 h.", "r²SCAN single point, 15 runs (96 atoms, 8 k-points, spin-polarised): 11 to 32 min each on 32 vCPUs, summing to 5.8 h.", "r²SCAN single point (24 atoms, 32 k-points): 45 s on 4 vCPUs (AMD EPYC).", "Together these used 284 vCPU-hours.", "Its runs, timed or not, include those on the perfect crystal."]}}